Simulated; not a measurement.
{"formula": "Rb4LaNp3O12", "space_group": "C2/m", "property": "altermagnetism and spin splitting", "method": {"name": "r²SCAN+U (U = 1 eV on Np)", "program": "dft", "known_error": "Its classing of a given order agreed with a second analysis for all 137 antiferromagnets in our tests, so it is as sure as the calculated order and structure."}, "notes": ["These values belong to the calculated collinear order, which may well not be the real one, and another order would have others.", "The values leave out spin–orbit coupling.", "The remaining notes are on the crystal's structure and ground state.", "The moments on neptunium are the spins alone, without the orbital moment, which opposes the spin and is usually as large or larger. The real moments on neptunium, and their order, may be quite different, or they may vanish.", "With spin–orbit coupling a gap in r²SCAN+U is usually too narrow, so it needn't be nearer the real one than the gap without.", "r²SCAN+U can choose the wrong magnetic order, or give one to a crystal that really has none.", "With a U, an order of the f orbitals can distort a crystal far more than it really does."], "caution": "The crystal's structure or ground state is in some doubt; see the notes after the results.", "structure": {"cell": {"a": 8.72, "b": 12.358, "c": 7.554, "beta": 125.11}, "sites": [["Rb", "2a", 0, 0, 0], ["Rb", "2b", 0, 0.5, 0], ["Rb", "4f", 0.25, 0.25, 0.5], ["La", "2c", 0, 0, 0.5], ["Np", "2d", 0, 0.5, 0.5], ["Np", "4e", 0.25, 0.25, 0], ["O", "4g", 0, 0.25, 0], ["O", "4i", 0.2748, 0, 0.4973], ["O", "8j", 0.1312, 0.3692, 0.7618], ["O", "8j", 0.1362, 0.1359, 0.7718]], "relaxed_in": "r²SCAN+U (U = 1 eV on Np)", "starting_structure": "a calculated one from the Alexandria database"}, "values": {"is_altermagnet": false, "largest_spin_moment_within_a_sphere_μB": 1.68}, "ground_state": {"method": "r²SCAN+U", "program": "dft", "energy_above_hull_meV_per_atom": 16, "magnetic_order": "antiferromagnetic", "kind_of_order_is_decided_in_this_method": false}, "notes_on_the_results": {"notes": ["In the calculated order, spins are opposed in all of the Np2–Np2 pairs at 4.36 Å and in none of the Np1–Np2 pairs at 4.37 Å. An element's sites are numbered as they come in the structure. The real crystal's pattern can be another.", "It isn't an altermagnet, since a translation takes one spin's atoms to the other's, which makes the two spins' bands the same at every k-point. None of the orders that were searched is one.", "The remaining notes are on the crystal's structure and ground state.", "The crystal's structure is within 0.1 Å of space group I4/mmm.", "The crystal's relaxation began in space group Im-3m with 20 atoms in the primitive cell, and didn't keep that symmetry.", "The ground state's band edges weren't searched for again with spin–orbit coupling, so its gap with that may be too wide."]}}